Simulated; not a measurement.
{"formula": "Mg4Pt2Au", "space_group": "R-3m", "property": "electric field gradients and quadrupole couplings", "method": {"name": "r²SCAN", "program": "dft", "known_error": "These runs use's own PAW data, which differ from the ground state's."}, "notes": ["The gradients are for atoms at rest. Vzz is the tensor's principal value of largest size. A coupling is the size of eQVzz/h, for the isotope's tabulated quadrupole moment Q (Stone, IAEA, INDC(NDS)-0833, 2021). A site's number counts its element's sites in the structure's order.", "Spin–orbit coupling is left out, which can move the gradients at and beside Pt and Au. In our tests it moved some heavy elements' by next to nothing, and Bi's in Bi₂Se₃ by over half."], "caution": "Some of these results are doubtful; see the notes after them.", "values": {"sites": {"Mg1": {"Vzz_1e21_V_per_m2": -1.42, "asymmetry": 0.0, "isotope": "25Mg", "quadrupole_coupling_size_MHz": 6.84, "highest_NQR_line_MHz": 2.05}, "Mg2": {"Vzz_1e21_V_per_m2": 1.49, "asymmetry": 0.0, "isotope": "25Mg", "quadrupole_coupling_size_MHz": 7.16, "highest_NQR_line_MHz": 2.15}, "Pt": {"Vzz_1e21_V_per_m2": null}, "Au": {"Vzz_1e21_V_per_m2": 2.19, "asymmetry": 0.0, "Vzz_axis": "along c (towards a neighbouring Mg)", "isotope": "197Au", "quadrupole_coupling_size_MHz": 28.9, "highest_NQR_line_MHz": 14.5}}}, "structure": {"cell": {"a": 4.499, "c": 21.413}, "sites": [["Mg", "6c", 0, 0, 0.1302], ["Mg", "6c", 0, 0, 0.3844], ["Pt", "6c", 0, 0, 0.2544], ["Au", "3a", 0, 0, 0]], "relaxed_in": "r²SCAN", "starting_structure": "a calculated one from the Alexandria database"}, "ground_state": {"method": "r²SCAN", "program": "dft", "energy_above_hull_meV_per_atom": 29, "magnetic_order": "none"}, "notes_on_the_results": {"notes": ["In 10²¹ V/m², Vzz comes out as +0.56 (asymmetry 0.00) at Pt. That isn't given as a value, since it changes much with the k-points.", "At Au, a coarser mesh of k-points changes the gradient by 6%.", "By Löwdin's projections in the DFT code, Au's d orbitals hold 9.81 electrons, and dxy + dx²−y² − (dxz + dyz)/2 − dz² is +0.01, with z along the axis of Vzz. These counts move charge from anions to cations, so they compare only between sites with like neighbours, and to about 0.03 electron. A positive imbalance makes Vzz more positive, but uneven p orbitals, which aren't counted, often outweigh it.", "The gradient at Au is less sure than the known error says. Those of linear gold(I) were 11 to 38% too small, and those of square-planar gold(III) up to 1.9 mm/s off, most of all where the measured one is near zero.", "At Mg1 and Mg2, a coarser mesh of k-points may change the gradient by up to a quarter, or by 0.04 × 10²¹ V/m² where it is small."]}, "run_times": {"this_property": ["r²SCAN single point with electric field gradients (7 atoms, 4,000 k-points): 83 s on 4 vCPUs (Intel Xeon).", "r²SCAN single point with electric field gradients on a coarser k-mesh as a check (7 atoms, 1,568 k-points): 32 s on 4 vCPUs (Intel Xeon).", "r²SCAN single point (7 atoms, 864 k-points): 16 s on 4 vCPUs (AMD EPYC).", "Together these used 8.7 vCPU-minutes."]}}